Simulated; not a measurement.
{"material": "A free film of monoclinic (P2₁/c) ZrO2 with (-111) faces, 6 layers of cations thick, at its crystal's own lattice, with 2 × (H2O taken up) on each face of the cell", "series": ["A free film of monoclinic (P2₁/c) ZrO2 with (-111) faces, 6 layers of cations thick, at its crystal's own lattice, with both faces ended alike. What changes is the ending.", "A free film of monoclinic (P2₁/c) ZrO2 with (-111) faces, at its crystal's own lattice, with 2 × (H2O taken up) on each face of the cell. What changes is the thickness.", "A free film of a compound in the phase monoclinic (P2₁/c) with (-111) faces, 6 layers of cations thick, at its crystal's own lattice, with 2 × (H2O taken up) on each face of the cell. What changes is the compound.", "A free film of ZrO2 with faces that come from the fluorite cube's {111}, 6 layers of cations thick, at its crystal's own lattice, with 2 × (H2O taken up) on each face of the cell. What changes is the phase and its face."], "method": "Plane-wave PAW DFT in VASP 6.6.1, with static nuclei and a 600 eV cutoff, on a neutral periodic film of Zr24O52H8 with 14 Å of vacuum and a dipole correction. It was cut from the crystal's r²SCAN+rVV10 structure (indexed on a cell of 5.130, 5.234 and 5.291 Å at 90.0°, 99.1° and 90.0°), with a face of 6.760 × 7.328 Å at 63.6°. Energies are on a 1×2 k-mesh that is shifted off Γ. Levels are on a 2×2 one with Γ, which can miss a band's edge, and so are HSE06's energies, as differences from r²SCAN+rVV10's. One-shot HSE06 is HSE06's energy and levels on r²SCAN+rVV10's orbitals, without self-consistency. There is no vibrational energy, substrate or electrode. The learned potential PET-MAD, with an electrostatic term of ours, relaxed 543 arrangements of a face on 1 cut of the crystal, with the inside held, and then 48 whole films. With its steps, r²SCAN+rVV10 relaxed 3 structures, and this is the lowest that keeps the phase. The others ended +0.10 and +0.11 eV from it. No larger cell was searched, and no other phase unless the film fell into it. Every atom was free, with no symmetry. The other functionals' values are single points on that structure and on its crystal's. By our own marks, a film keeps its phase if at most a twentieth of its middle layers' bonds break, as few are new, and as vectors they lie within 0.42 Å of the crystal's on average. A bond that moves by over 1.2 Å counts as broken.", "known_errors": ["r²SCAN+rVV10's adsorption energies of water, with no vibrations, against 10 heats measured on oxides' powders: 39% off on average (our mark is 25%), and 10 are too large in size; the changes between them are 59% off (mark 50%), and 26 of 33 go the right way. This missed our marks.", "r²SCAN+rVV10's adsorption energies of water and ammonia, with no vibrations, against 6 from thermal desorption off single faces of TiO2 and MgO: 24% off on average (our mark is 25%), and 5 are too large in size; the changes between them are 40% off (mark 50%), and 6 of 6 go the right way. This met our marks.", "r²SCAN+rVV10's surface energies with water, against 7 measured on powders: 62% off on average (our mark is 25%), and 0 are too large in size; the changes between them are 92% off (mark 50%), and 13 of 17 go the right way. This missed our marks.", "The crystals' ionisation energies in HSE06, one-shot or self-consistent, against 9 from photoemission on oxides and GaN: 7% off on average (our mark is 10%), and 3 are too large in size; the changes between them are 71% off (mark 50%), and 24 of 27 go the right way. This missed our marks.", "A search with twice the effort, from another seed, found a lower form, by over 0.02 J/m², in 3 of 34 films with an ending or moved ions that keep their phase. The largest gain was 0.09 J/m², or 8% of their mean surface energy.", "The records give the forms so found, but a film with no such start may have missed as much.", "With hydrogen on the faces, the levels depend on which of several nearly tied arrangements is lowest. In 33 of our first 94 watered films with several forms, those within 0.1 eV of each other differed by over 0.5 eV in the vacuum's step, and by up to 1.9 eV, or 30% of an ionisation energy.", "In PBEsol, Quantum ESPRESSO's energies for each area differ from VASP's by 1.1% on average, in 82 of our bare films.", "On average over the 319 of our bare ZrO2 films that had both, one-shot HSE06 differs from self-consistent HSE06 by 0.2% in the energy for each area, +0.05 eV (+0.6%) in the ionisation energy and +0.12 eV (+2.4%) in the gap."], "thickness_at_the_crystal's_density_nm": 1.9, "r²SCAN+rVV10_phase": "Of the 78 bonds that its middle has as cut, it has broken 0, and it has made 0 new. As vectors they lie 0.04 Å from the crystal's. The coordination there is 6.7. So it keeps its phase.", "energies": {"about": "The film's energy over that of its crystal and the gases, for the area of its two faces, so it's their mean. The cell takes up 4 H2O, as free molecules at 0 K.", "surface_energy_J_per_m2": {"r²SCAN+rVV10": 0.323, "r²SCAN": 0.203, "PBEsol": 0.167, "LDA": 0.115, "one-shot HSE06": 0.218, "spread_as_percent_of_the_main_value": 64}, "the_compound's_usual_phase": "monoclinic (P2₁/c)", "the_film's_energy_over_that_phase's_crystal_and_the_gases_meV_per_cation": {"r²SCAN+rVV10": 74.5, "r²SCAN": 46.7, "PBEsol": 38.5, "LDA": 26.6, "one-shot HSE06": 50.3}, "coverage": "4.51 × (H2O taken up) per nm²", "energy_of_the_change_from_the_bare_film_eV": {"for": "each (H2O taken up)", "r²SCAN+rVV10": -1.44, "r²SCAN": -1.296, "PBEsol": -1.266, "LDA": -1.631, "one-shot HSE06": -1.14, "methods_agree_on_the_sign": "yes"}}, "r²SCAN+rVV10_stress": {"about": "The film's stress beyond its crystal's, as the mean of its two faces. It's positive where a face would shrink, and x is along the cell's first axis.", "surface_stress_N_per_m": {"xx": 1.74, "yy": 2.11, "xy": -0.6}}, "levels_eV": {"the_top's_vacuum_over_the_bottom's": {"r²SCAN+rVV10": 0.0, "r²SCAN": 0.0, "PBEsol": 0.0, "LDA": 0.0}, "about_the_edges": "Against the vacuum beside each face. The film's own edges are its last filled and first empty levels, wherever in the film they lie. The crystal's edges are those of the bulk, placed by the mean potential at the middle layers' cations, so they leave out surface states and confinement.", "the_film's_own_edges": {"r²SCAN+rVV10": {"top": {"ionisation_energy": 6.61, "electron_affinity": 2.41}, "bottom": {"ionisation_energy": 6.61, "electron_affinity": 2.42}, "gap": 4.2}, "one-shot HSE06": {"top": {"ionisation_energy": 7.34, "electron_affinity": 1.97}, "bottom": {"ionisation_energy": 7.34, "electron_affinity": 1.98}, "gap": 5.37}}, "the_crystal's_edges": {"r²SCAN+rVV10": {"top": {"ionisation_energy": 6.62, "electron_affinity": 2.47}, "bottom": {"ionisation_energy": 6.62, "electron_affinity": 2.47}, "gap": 4.15}, "one-shot HSE06": {"top": {"ionisation_energy": 7.35, "electron_affinity": 2.04}, "bottom": {"ionisation_energy": 7.35, "electron_affinity": 2.04}, "gap": 5.31}}, "change_in_the_crystal's_ionisation_energy_from_the_bare_film_as_the_faces'_mean": {"r²SCAN+rVV10": -0.54, "one-shot HSE06": -0.54, "methods_agree_on_the_sign": "yes"}}, "r²SCAN+rVV10_structure": {"about": "Coordinations are Hoppe's effective ones, with their weighted bond lengths. An anion's charge is Bader's, with its hydrogens'. A face's anions are those down to 1.2 Å under its outer layer of cations.", "space_group_within_0.05_A": "P-1", "its_cut_leaves_two_like_faces": true, "the_crystal": {"coordination": 6.7, "bond_A": 2.143, "bader_charge_e": 2.68, "anions": ["4 O on 3 cations at 2.10 Å, -1.31 e", "4 O on 4 cations at 2.21 Å, -1.36 e"]}, "layers_of_cations_from_the_top": {"coordination": [6.5, 6.7, 6.7, 6.7, 6.7, 6.5], "bond_A": [2.146, 2.142, 2.142, 2.142, 2.142, 2.146], "bader_charge_e": [2.67, 2.68, 2.68, 2.68, 2.68, 2.67]}, "spacings_between_them_A": [3.165, 3.17, 3.171, 3.17, 3.165], "their_changes_from_the_crystal's_percent": [0.2, 0.3, 0.3, 0.3, 0.2], "each_face's_anions_and_any_foreign_ones_inside": {"top": ["4 O on 3 cations at 2.14 Å, -1.32 e", "2 O on 4 cations at 2.19 Å, -1.36 e", "1 OH on 1 cation at 2.10 Å, -0.69 e", "1 OH on 2 cations at 2.21 Å, -0.70 e", "1 OH2 on 1 cation at 2.31 Å, +0.01 e"], "bottom": ["4 O on 3 cations at 2.14 Å, -1.32 e", "2 O on 4 cations at 2.19 Å, -1.36 e", "1 OH on 1 cation at 2.10 Å, -0.69 e", "1 OH on 2 cations at 2.21 Å, -0.70 e", "1 OH2 on 1 cation at 2.31 Å, +0.01 e"]}, "cell_A": [[6.76, 0.0, 0.0], [3.255, 6.566, 0.0], [0.0, 0.0, 35.0]], "fractional_positions": {"H": "0.2425 0.4016 0.7999; 0.6837 0.4967 0.7957; 0.9356 0.3445 0.7942; 0.4117 0.0007 0.7774; 0.9984 0.5302 0.2226; 0.4752 0.1855 0.2058; 0.7272 0.0336 0.2044; 0.1688 0.1281 0.2001", "O": "0.7825 0.3531 0.7931; 0.1765 0.3356 0.7843; 0.4681 0.8685 0.7649; 0.8540 0.9768 0.7486; 0.3936 0.5176 0.7444; 0.0849 0.1521 0.7286; 0.8135 0.5352 0.7263; 0.4922 0.1738 0.7078; 0.0512 0.6953 0.7000; 0.4124 0.8188 0.6906; 0.7777 0.2485 0.6720; 0.1483 0.3535 0.6606; 0.7069 0.8765 0.6556; 0.3871 0.5255 0.6400; 0.1100 0.9026 0.6312; 0.7940 0.5493 0.6164; 0.3542 0.0699 0.6112; 0.7123 0.1899 0.6008; 0.0913 0.6028 0.5803; 0.4495 0.7235 0.5699; 0.0092 0.2457 0.5650; 0.6917 0.8934 0.5511; 0.4148 0.2694 0.5398; 0.0966 0.9172 0.5262; 0.6579 0.4386 0.5205; 0.0153 0.5607 0.5095; 0.3957 0.9695 0.4906; 0.7531 0.0915 0.4795; 0.3144 0.6129 0.4738; 0.9961 0.2608 0.4603; 0.7193 0.6367 0.4490; 0.4017 0.2845 0.4351; 0.9614 0.8068 0.4301; 0.3196 0.9273 0.4197; 0.6984 0.3404 0.3993; 0.0566 0.4604 0.3888; 0.6168 0.9811 0.3836; 0.3008 0.6277 0.3688; 0.0237 0.0049 0.3600; 0.7037 0.6539 0.3445; 0.2623 0.1770 0.3394; 0.6330 0.2818 0.3281; 0.9982 0.7117 0.3094; 0.3592 0.8352 0.3001; 0.9183 0.3567 0.2922; 0.5970 0.9953 0.2738; 0.3255 0.3784 0.2715; 0.0168 0.0130 0.2557; 0.5565 0.5537 0.2515; 0.9422 0.6622 0.2351; 0.2347 0.1942 0.2157; 0.6283 0.1772 0.2070", "Zr": "0.2046 0.8407 0.7331; 0.7276 0.2881 0.7303; 0.1723 0.3908 0.7253; 0.6979 0.8388 0.7166; 0.5064 0.2160 0.6462; 0.0335 0.6600 0.6377; 0.4679 0.7638 0.6329; 0.9907 0.2117 0.6267; 0.8116 0.5829 0.5548; 0.3354 0.0310 0.5478; 0.7703 0.1324 0.5434; 0.2967 0.5794 0.5352; 0.1143 0.9509 0.4648; 0.6406 0.3976 0.4567; 0.0756 0.4991 0.4522; 0.5993 0.9472 0.4452; 0.4200 0.3186 0.3733; 0.9431 0.7665 0.3671; 0.3771 0.8705 0.3623; 0.9042 0.3146 0.3538; 0.7124 0.6916 0.2834; 0.2382 0.1398 0.2748; 0.6829 0.2422 0.2698; 0.2058 0.6898 0.2670"}}, "run_times": ["a crystal's r²SCAN+rVV10 relaxation in VASP, with steps from PET-MAD (12 atoms): 274 s on 16 vCPUs (AMD EPYC).", "a search of the faces with the learned potential PET-MAD, 5 runs (72 to 84 atoms): 107 to 544 s each on 16 vCPUs (AMD EPYC, Intel Xeon).", "a film's r²SCAN+rVV10 relaxation in VASP, with steps from PET-MAD, 4 runs (72 to 84 atoms): 894 to 4,567 s each on 16 vCPUs (AMD EPYC).", "relaxations with the learned potential PET-MAD, 2 runs (72 to 84 atoms): 43 to 44 s each on 8 vCPUs (AMD EPYC, Intel Xeon).", "a film's single points in VASP, in r²SCAN+rVV10, r²SCAN, PBEsol and the LDA, with Bader's charges by critic2, 2 runs (72 to 84 atoms): 1,947 to 2,516 s each on 16 vCPUs (AMD EPYC).", "a film's one-shot HSE06 single point in VASP, after one in r²SCAN+rVV10, 2 runs (72 to 84 atoms): 2,082 to 2,615 s each on 32 vCPUs (AMD EPYC, Intel Xeon).", "a crystal's single points in VASP, in r²SCAN+rVV10, r²SCAN, PBEsol and the LDA, with Bader's charges by critic2 (12 atoms): 253 s on 8 vCPUs (AMD EPYC).", "a crystal's one-shot HSE06 single point in VASP, after one in r²SCAN+rVV10, 2 runs (12 atoms): 197 to 276 s each on 8 vCPUs (AMD EPYC).", "a crystal's single points in VASP, in r²SCAN+rVV10, r²SCAN, PBEsol and the LDA, with Bader's charges by critic2 (12 atoms): 179 s on 16 vCPUs (AMD EPYC).", "a molecule's r²SCAN+rVV10 relaxation in VASP, and its single points in the other functionals (3 atoms): 457 s on 16 vCPUs (AMD EPYC)."]}